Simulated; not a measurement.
{"formula": "EuH2", "space_group": "P6_3/mmc", "property": "magnetic moments under pressure", "method": {"name": "r²SCAN, from cells of slightly less and more volume with the shape and atoms relaxed, at 0 K", "program": "dft", "known_error": "In our tests of r²SCAN on three strongly magnetic metals, the net moment's fall with pressure was within 12% of the measured one in two of them, but three times too small in YFe₂, and in 29 crystals whose d ln m/d ln V was 1 or more, another meta-GGA found no magnetic order in half, and typically differed by a factor of two in the rest."}, "notes": ["The remaining notes are on the crystal's structure and ground state.", "r²SCAN can make the volume of a compound of divalent Eu 5% too small.", "r²SCAN can choose the wrong magnetic order in a metal."], "caution": "The crystal's structure or ground state is in some doubt; see the notes after the results.", "structure": {"cell": {"a": 3.989, "c": 5.469}, "sites": [["Eu", "2c", "1/3", "2/3", 0.25], ["H", "2a", 0, 0, 0], ["H", "2d", "1/3", "2/3", 0.75]], "relaxed_in": "r²SCAN", "starting_structure": "a calculated one from the Open Quantum Materials Database"}, "values": {"log_moment_slope_with_log_volume": 0.01, "hydrostatic_bulk_modulus_GPa": 47.9}, "measured": ["Measured on EuH2 (Pnma): bulk modulus 39.9 GPa (powder, compression in helium)."], "ground_state": {"method": "r²SCAN", "program": "dft", "energy_above_hull_meV_per_atom": 35, "magnetic_order": "ferromagnetic"}, "notes_on_the_results": {"notes": ["With 2% less and more volume (steps of 0.02 in ln V), and the shape and atoms relaxed, in the same magnetic order, the pressure changes by +1.00 and −0.92 GPa, which is a bulk modulus of 47.9 GPa. Each 1% of volume changes a by 0.24% and c by 0.53%.", "The integral of the spin density's size, which is 2.38 μB per atom, changes by −0.01% when squeezed and by +0.01% when stretched, so d ln m/d ln V is 0.01. The net moment doesn't change.", "The remaining notes are on the crystal's structure and ground state.", "The crystal lies 35 meV per atom above another structure of this formula, a measured one (COD 1521434) in space group Pnma.", "r²SCAN puts europium's filled 4f states too high, which often closes a gap, and then makes its magnetic order unreliable. In that functional the crystal's electrons nearly fill whole bands, so the real one may well be a semiconductor."]}, "run_times": {"this_property": ["r²SCAN relaxation in a fixed cell, 5 runs (6 atoms, 1,323 k-points, spin-polarised, 1 step): 7 to 9 s each on 16 vCPUs (AMD EPYC), summing to 41 s."]}}